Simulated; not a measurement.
{"formula": "Sc8Ni2Al", "space_group": "C2/m", "property": "electric field gradients and quadrupole couplings", "method": {"name": "r²SCAN", "program": "our DFT code", "known_error": "In our tests on 74 crystals, none a known magnet or with a U, 83 quadrupole couplings lay typically 10% from the measured ones, but small ones can be far off, and in four salts with nearly degenerate d orbitals Fe's Mössbauer splittings were mostly 1.6 to 3 times too large."}, "notes": ["The gradients are for atoms at rest. Vzz is the tensor's principal value of largest size. A coupling is the size of eQVzz/h, for the isotope's tabulated quadrupole moment Q (Stone, IAEA, INDC(NDS)-0833, 2021). A site's number counts its element's sites in the structure's order.", "The gradient at Ni is less sure than the known error says. In our repeats of gradients over 0.3 × 10²¹ V/m² that passed our other checks, our DFT code's and VASP's sizes differed by over a quarter at 17 of 48 sites of Ni and 12 of 44 of Ir, against 4% of all others.", "The gradients are those of the magnetic state, whose order, uneven filling of the orbitals or slight distortion can give a site a gradient or an asymmetry that the structure's symmetry forbids. Where it makes a site's atoms differ, the largest is given. An NQR line leaves out the hyperfine field of that order, which would split it.", "The remaining notes are on the crystal's structure and ground state.", "r²SCAN can give a metal moments that are too large, or that the real one lacks, and can choose the wrong order."], "caution": "Some of these results are doubtful; see the notes after them.", "values": {"sites": {"Sc1": {"Vzz_1e21_V_per_m2": -0.86, "asymmetry": 0.24, "isotope": "45Sc", "quadrupole_coupling_size_MHz": 4.59, "highest_NQR_line_MHz": 0.978}, "Sc2": {"Vzz_1e21_V_per_m2": 0.99, "asymmetry": 0.55, "isotope": "45Sc", "quadrupole_coupling_size_MHz": 5.28, "highest_NQR_line_MHz": 1.1}, "Sc3": {"Vzz_1e21_V_per_m2": 3.66, "asymmetry": 0.07, "isotope": "45Sc", "quadrupole_coupling_size_MHz": 19.5, "highest_NQR_line_MHz": 4.17}, "Sc4": {"Vzz_1e21_V_per_m2": 1.25, "asymmetry": 0.93, "isotope": "45Sc", "quadrupole_coupling_size_MHz": 6.67, "highest_NQR_line_MHz": 1.3}, "Ni": {"Vzz_1e21_V_per_m2": 4.34, "asymmetry": 0.77, "isotope": "61Ni", "quadrupole_coupling_size_MHz": 17.0, "highest_NQR_line_MHz": 9.31}, "Al": {"Vzz_1e21_V_per_m2": 2.6, "asymmetry": 0.85, "Vzz_axis": "along b (towards a neighbouring Al)", "isotope": "27Al", "quadrupole_coupling_size_MHz": 9.21, "highest_NQR_line_MHz": 2.5}}}, "structure": {"cell": {"a": 16.444, "b": 3.299, "c": 8.665, "beta": 99.84}, "sites": [["Sc", "4i", 0.1605, 0, 0.5129], ["Sc", "4i", 0.1755, 0, 0.8913], ["Sc", "4i", 0.3616, 0, 0.8147], ["Sc", "4i", 0.4732, 0, 0.3105], ["Ni", "4i", 0.2603, 0, 0.277], ["Al", "2a", 0, 0, 0]], "relaxed_in": "r²SCAN", "starting_structure": "a calculated one from the Alexandria database"}, "ground_state": {"method": "r²SCAN", "program": "our DFT code", "energy_above_hull_meV_per_atom": 74, "magnetic_order": "antiferromagnetic"}, "notes_on_the_results": {"notes": ["By Löwdin's projections, Al's p orbital along the axis of Vzz holds 0.76 electrons, and the two across it 1.04 each on average. These counts move charge from anions to cations, so they compare only between sites with like neighbours, and to about 0.03 electron. In our tests such counts followed large changes of a gradient, but not always those of about 10%.", "At Sc1, Sc2, Sc3, Sc4 and Ni, a coarser mesh of k-points may change the gradient by up to a quarter, or by 0.04 × 10²¹ V/m² where it is small.", "Where the asymmetry is near 1, Vzz's sign and axis say little."]}, "run_times": {"this_property": ["Our DFT code, r²SCAN single point with electric field gradients, 2 runs (22 atoms, spin-polarised): 2.4 min (480 k-points) and 3.4 min (225 k-points) on 16 vCPUs.", "Our DFT code, r²SCAN single point (22 atoms, 240 k-points, spin-polarised): 2.4 min on 16 vCPUs (AMD EPYC).", "Together these used 2.2 vCPU-hours."]}}